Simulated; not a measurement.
{"formula": "Np(BF4)3", "space_group": "P6_3/m", "property": "electric field gradients and quadrupole couplings", "method": {"name": "r²SCAN+U (U = 1 eV on Np)", "program": "dft", "known_error": "In our tests on 74 crystals, none a known magnet or with a U, 83 quadrupole couplings lay typically 10% from the measured ones, but small ones can be far off, and in four salts with nearly degenerate d orbitals Fe's Mössbauer splittings were mostly 1.6 to 3 times too large."}, "notes": ["The gradients are for atoms at rest. Vzz is the tensor's principal value of largest size. A coupling is the size of eQVzz/h, for the isotope's tabulated quadrupole moment Q (Stone, IAEA, INDC(NDS)-0833, 2021). A site's number counts its element's sites in the structure's order.", "Spin–orbit coupling is left out, which can move the gradients at and beside Np. In our tests it moved some heavy elements' by next to nothing, and Bi's in Bi₂Se₃ by over half.", "The gradients are those of the magnetic state, whose order, uneven filling of the orbitals or slight distortion can give a site a gradient or an asymmetry that the structure's symmetry forbids. Where it makes a site's atoms differ, the largest is given. An NQR line leaves out the hyperfine field of that order, which would split it.", "The remaining notes are on the crystal's structure and ground state.", "The ground state's moments on neptunium are the spins alone, without the orbital moments that spin–orbit coupling brings. The real moments on neptunium, and their order, may be quite different, or they may vanish.", "With spin–orbit coupling a gap in r²SCAN+U is usually too narrow, so it needn't be nearer the real one than the gap without.", "r²SCAN+U can choose the wrong magnetic order, or give one to a crystal that really has none."], "caution": "The crystal's structure or ground state is in some doubt; see the notes after the results.", "structure": {"cell": {"a": 9.047, "c": 5.874}, "sites": [["Np", "2c", "1/3", "2/3", 0.25], ["B", "6h", 0.3842, 0.0931, 0.25], ["F", "6h", 0.0244, 0.4715, 0.25], ["F", "6h", 0.2145, 0.0131, 0.25], ["F", "12i", 0.2002, 0.7433, 0.5556]], "relaxed_in": "r²SCAN+U (U = 1 eV on Np)", "starting_structure": "a calculated one from the Alexandria database"}, "values": {"sites": {"Np": {"Vzz_1e21_V_per_m2": null}, "B": {"Vzz_1e21_V_per_m2": -0.99, "asymmetry": 0.06, "Vzz_axis": "at right angles to c (towards a neighbouring F)", "isotope": "11B", "quadrupole_coupling_size_MHz": 0.969, "highest_NQR_line_MHz": 0.485}, "F1": {"Vzz_1e21_V_per_m2": 15.3, "asymmetry": 0.13}, "F2": {"Vzz_1e21_V_per_m2": 14.7, "asymmetry": 0.04}, "F3": {"Vzz_1e21_V_per_m2": 16.2, "asymmetry": 0.03}}}, "ground_state": {"method": "r²SCAN+U", "program": "dft", "energy_above_hull_meV_per_atom": 0, "magnetic_order": "ferromagnetic", "kind_of_order_is_decided_in_this_method": false}, "notes_on_the_results": {"notes": ["In 10²¹ V/m², Vzz comes out as −11.8 (asymmetry 0.00) at Np. That isn't given as a value, since the f shell may be partly filled, and this calculation can't be relied on for which of its orbitals are filled.", "Among the atoms of B, Vzz lies along 6 different directions.", "By Löwdin's projections, B's p orbital along the axis of Vzz holds 0.51 electrons, and the two across it 0.50 each on average. These counts move charge from anions to cations, so they compare only between sites with like neighbours, and to about 0.03 electron. In our tests an imbalance of under 0.2 electron followed the gradient poorly.", "The remaining notes are on the crystal's structure and ground state.", "The magnetic order is undecided, since the lowest states are too close to rank with confidence.", "An order of the f orbitals shifts atoms by up to 0.01 Å, which is averaged out in the structure that is given.", "The electrons with a U may settle in several states, and this is the lowest that a search found in this cell."]}, "run_times": {"this_property": ["r²SCAN+U single point with electric field gradients (32 atoms, 112 k-points, spin-polarised): 76 s on 16 vCPUs (Intel Xeon).", "r²SCAN+U single point (32 atoms, 112 k-points, spin-polarised): 88 s on 16 vCPUs (Intel Xeon).", "Together these used 44 vCPU-minutes."]}}